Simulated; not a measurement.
{"formula": "MgInBr3", "space_group": "Pnma", "property": "spin–orbit splittings at the band edges", "method": {"name": "r²SCAN with spin–orbit coupling", "program": "dft", "known_error": "In our tests on 11 semiconductors with no atom heavier than tellurium, r²SCAN's split-off energies were typically 5% under the measured ones (in Carrier and Wei, arXiv:cond-mat/0403409), while its gaps are usually too narrow, and its spin splittings have had only one test against measurement (Sakano et al., arXiv:1205.3005)."}, "notes": ["The bands, and so the gap, were made self-consistent with spin–orbit coupling, with no atom moved.", "The crystal has an inversion, which with time reversal keeps every level twofold, so no band's spins are split.", "Coordinates of k are in the reciprocal axes of the conventional cell.", "The remaining notes are on the crystal's structure and ground state.", "The gap of a halide in r²SCAN+rVV10 is typically 25 to 35% too narrow, by our tests."], "values": {"r²SCAN_gap_without_the_coupling_eV": 2.1, "r²SCAN_gap_with_the_coupling_eV": 2.06, "valence_top_at": "near k = (0.08, 0, 0)", "conduction_bottom_at": "near k = (0, 0.49, 0)", "valence_spin_splitting_meV": 0, "valence_spin_splitting_coefficient_α_eV_Å": 0, "conduction_spin_splitting_meV": 0, "conduction_spin_splitting_coefficient_α_eV_Å": 0}, "structure": {"cell": {"a": 9.415, "b": 3.926, "c": 15.235}, "sites": [["Mg", "4c", 0.1612, 0.25, 0.0553], ["In", "4c", 0.4666, 0.25, 0.8248], ["Br", "4c", 0.0241, 0.25, 0.8982], ["Br", "4c", 0.1725, 0.25, 0.4977], ["Br", "4c", 0.2752, 0.25, 0.2108]], "relaxed_in": "r²SCAN+rVV10", "starting_structure": "a measured one from the Crystallography Open Database"}, "ground_state": {"method": "r²SCAN+rVV10", "program": "dft", "energy_above_hull_meV_per_atom": 4, "magnetic_order": "none"}, "notes_on_the_results": {"notes": ["Without the coupling, neither edge is a threefold level that lies clear of the other bands, so no split-off energy is given."]}, "run_times": {"this_property": ["r²SCAN single point, 2 runs (20 atoms): 12 s (20 k-points) and 24 s (72 k-points) on 4 vCPUs (AMD EPYC).", "r²SCAN single point with band energies (20 atoms, 20 k-points, bands at 42 k-points): 13 s on 16 vCPUs (AMD EPYC).", "r²SCAN single point with band energies, 4 runs (20 atoms, 20 k-points): from 12 s (bands at 5 k-points) to 16 s (bands at 14 k-points) on 4 vCPUs (AMD EPYC), summing to 56 s.", "r²SCAN+SOC single point with band energies (20 atoms, 20 k-points, with a search for the band edges over many further k-points): 24 s on 16 vCPUs (AMD EPYC).", "Together these used 16 vCPU-minutes."]}}